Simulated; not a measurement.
{"fragment": "CH2CCH2O", "formula": "C3H4O", "face": "Co(0001)", "about": "Part of a network of reactions for the thermal atomic layer deposition of Co on itself. The slab was cut from the crystal at rev-vdW-DF2's lattice (a = 2.478, c = 4.003 Å), and is 6.0 Å thick, with its lowest 50% of atoms held. It's a magnet in rev-vdW-DF2, with up to 1.7 μB on an atom, and the learned potentials that proposed its structures take no spin. In rev-vdW-DF2's tests of this slab with Cl, CO and an adatom, a finer k-mesh than the energies' moved an energy of adsorption by up to 0.02 eV (1.2%), a wider cell (where the site was the same) by 0.01 eV (0.7%), and more held layers by 0.02 eV (0.9%), where the percentages are of those energies' mean size. r²SCAN+rVV10 makes the clean slab a stronger magnet than rev-vdW-DF2 does (1.80 μB an atom against 1.67), and can stand apart on it: counted from CH₄ and H₂, it puts a C atom 0.67 eV higher, against at most 0.13 on the pure metals without spin.", "method": "Plane-wave PAW DFT. rev-vdW-DF2 made the structures and vibrations, from starts that learned potentials proposed, and r²SCAN+rVV10, optB88-vdW and RPBE are single points on those structures. optB88-vdW is close kin to rev-vdW-DF2, so their agreement shows little, and RPBE has no dispersion, so it binds large fragments too weakly. A star marks what is adsorbed. Each fragment is alone in its cell on a clean face, where a film that grows is crowded and rough. Energies are electronic, with no zero-point energy unless they say so. The slab is Co64, with its lowest 32 atoms held, in a cell of 0.85 nm² by 22.5 Å, with a dipole correction. Its k-mesh is 2×2 shifted for structures and 3×3 shifted for energies, which are extrapolated from a Gaussian smearing of 0.2 eV. Each energy had a search for lower electronic states. rev-vdW-DF2's also tested for a magnet, and the other methods have spin only where it found one. Free molecules and solids were relaxed in rev-vdW-DF2 too, in cells and meshes of their own, and each method has one cutoff for them and the slab. Atoms count as bonded within 1.22 times the sum of their covalent radii plus 0.1 Å, and hollows of different stacking aren't told apart. Wavenumbers are with the slab held still, so by the reduced mass the stretch of a bond to one of its atoms is too low, by up to about half where that atom is much the lighter.", "search": "The learned potential PET-MAD relaxed 112 starts, which were made by docking it at random sites. It then tried 64 changes to the lowest. Another learned potential relaxed 144 more starts. DFT relaxed 5 of the proposed structures.", "known_errors": ["Against 9 binding energies of H, O and small molecules on Ru, Rh and Ir, derived from measurements, the mean absolute error was 0.33 eV (29% of the mean size) in rev-vdW-DF2, 0.49 (43%) in r²SCAN+rVV10, 0.33 (29%) in optB88-vdW and 0.29 (25%) in RPBE. In rev-vdW-DF2, all of them were too strong. RPBE's error is mostly that of NH₃ and two alkanes, which it binds too weakly or not at all. In rev-vdW-DF2, 7 differences between them of over 0.2 eV (0.61 on average) were 25% off, and 100% had the right sign. So rev-vdW-DF2 missed our pass mark (0.2 eV and 25%, with differences under 50% off and 85% right in sign). Trends between faces are barely tested. No measured case had a halogen, a precursor or a large ligand, or was on Mo or a compound.", "A random 75 early fragments were searched again, about three times as hard and from another seed. In rev-vdW-DF2 that found a state over 0.1 eV lower (3% of a mean formation energy) in 6 of them, by at most 0.8 eV. The larger ones among them had had about 50 to 65 starts on PET-MAD, where later ones have 112."], "first_starts_that_became_something_else_on_PET-MAD": {"CH2CCHO* + H*": 20, "CH2CCO* + 2 H*": 7, "CHCCHO* + 2 H*": 2, "HCHO* + CH2C*": 1, "others": 4}, "formation_energy_eV": {"reaction": "3 CH4(g) + H2O(g) → CH2CCH2O* + 5 H2(g)", "rev-vdW-DF2": 3.2, "r²SCAN+rVV10": 3.35, "optB88-vdW": 3.19, "RPBE": 4.86, "range": "1.67 eV, 46% of their mean size (0.16 eV without RPBE)", "signs": "agree"}, "in_rev-vdW-DF2": {"bonded": "C to 1 Co; C to 3 Co; O to 3 Co", "bonds_to_the_slab_Å": {"C1–Co(s)": [2.06], "C4–Co(s)": [1.91, 2.1, 2.31], "O8–Co(s)": [1.97, 2.05, 2.09]}, "own_bonds_Å": {"C1–H2": 1.1, "C1–H3": 1.1, "C1–C4": 1.43, "C4–C5": 1.53, "C5–H6": 1.11, "C5–H7": 1.11, "C5–O8": 1.45}, "bader_charge_e": -1.0, "bader_charges_e": {"C1": -0.17, "H2": 0.02, "H3": 0.03, "C4": -0.35, "C5": 0.45, "H6": 0.05, "H7": 0.03, "O8": -1.06}, "work_function_eV": {"clean": 5.21, "with_it": 4.52}, "d_band_centre_of_the_bonded_atoms_when_clean_eV": -1.39, "moment_of_the_cell_μB": {"clean": 106.89, "with_it": 105.94}, "largest_move_of_a_slab_atom_Å": 0.13, "wavenumbers_cm-1": "111 160 182 240 284 349 381 437 508 610 844 862 879 904 1041 1152 1210 1270 1396 1415 2886 2920 2926 2989", "poses_and_their_eV_above_it_on_the_structures_mesh": [["C to 1 Co; C to 3 Co; O to 3 Co", 0.0], ["C to 2 Co; C to 3 Co; O to 3 Co", 0.03], ["C to 2 Co (×2); O to 2 Co", 0.04]], "structure_Å": "C1 0.00 0.00 2.08; H2 0.82 0.72 2.21; H3 0.02 -0.79 2.85; C4 -1.25 0.43 1.54; C5 -2.54 0.15 2.31; H6 -2.67 0.94 3.07; H7 -2.51 -0.83 2.82; O8 -3.69 0.19 1.43; Co(s) -0.12 -0.63 0.13; Co(s) -2.54 -0.66 -0.03; Co(s) -1.30 1.60 0.03; Co(s) -5.06 -0.65 0.09; Co(s) -3.81 1.60 0.05"}, "run_times": ["a search for a fragment's poses with the learned potential PET-MAD (72 atoms): 586 s on 16 vCPUs (AMD EPYC).", "relaxations with a learned potential, and not DFT (72 atoms): 23 s on one shared H100.", "rev-vdW-DF2 relaxation of a slab, 6 runs (64 to 72 atoms): 82 to 649 s each on 16 vCPUs (AMD EPYC, Intel Xeon).", "rev-vdW-DF2 single point on a slab, with a search for lower electronic states, 4 runs (64 to 72 atoms): 119 to 415 s each on 16 vCPUs (AMD EPYC, Intel Xeon).", "r²SCAN+rVV10 single point on a slab, with a search for lower electronic states, 2 runs (64 to 72 atoms): 241 to 388 s each on 16 vCPUs (AMD EPYC).", "optB88-vdW single point on a slab, with a search for lower electronic states, 2 runs (64 to 72 atoms): 277 to 415 s each on 16 vCPUs (Intel Xeon).", "RPBE single point on a slab, with a search for lower electronic states, 2 runs (64 to 72 atoms): 124 to 173 s each on 16 vCPUs (AMD EPYC).", "rev-vdW-DF2 force constants of an adsorbate by finite differences in the DFT code, 2 runs (72 atoms): 938 to 1,701 s each on 16 vCPUs (Intel Xeon)."]}